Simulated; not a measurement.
{"formula": "CaGa2As2", "space_group": "P6_3/mmc", "property": "point defect", "of": {"defect": "Si on As's site"}, "method": {"name": "r²SCAN supercell at one k-point, searched from several starting structures in PBEsol, corrected for its size, and set against HSE06's band edges", "program": "VASP 6.6.1, with our DFT code for the band edges and the permittivity, and pydefect 0.10.1 for the correction", "known_error": "Twenty-four acceptors' levels were 0.26 eV from measured ones on average, and mostly too deep; formation energies were 0.5 eV off for Schottky and Frenkel pairs, nearly all in halides, and a like calculation of neutral oxygen vacancies was 0.8 eV off."}, "notes": ["Charges from +1 to −1 were calculated, in a supercell of 70 atoms whose images lie 10.5 Å apart. There, at one mean-value k-point, away from Γ, VASP relaxed eight defect structures with PBEsol, and then, with r²SCAN, the best at each charge that the defect held. A relaxation stops, often at its first step in the second functional, once it is predicted to gain under 4 meV more in the first or 8 meV in the second, and that gain is counted. One that runs out of steps may have up to 50 meV left. The size correction (after Kumagai and Oba) uses a static permittivity of 16 to 20 by axis, from our DFT code's perturbation theory with r²SCAN. That functional gives this crystal a direct gap of only 0.44 eV, so the permittivity is a rough one, from a coarse k-mesh that avoids the points of high symmetry.", "Only the nearest neighbours are listed, so longer bonds may be left out."], "caution": "Some of these results are doubtful; see the notes after them.", "values": {"host_band_gap_eV": 0.48, "stable_charges": [0, -1], "transition_levels": [{"charges": "0/-1", "above_valence_band_eV": 0.01, "below_conduction_band_eV": 0.47, "kind": "shallow acceptor"}], "formation_energy_with_fermi_level_at_valence_band_top_eV": {"0": 0.17, "-1": 0.18}, "formation_energy_with_fermi_level_in_mid_gap_eV": -0.06, "growth_for_these_energies": {"favours_the_defect": "most", "chemical_potentials_from_elements_at_0_K_eV": {"Si": 0.0, "As": -0.95}, "in_equilibrium_with": ["elemental Si", "solid CaGaAs (structure by analogy)", "solid CaGa₄ from the Materials Project"]}}, "structure": {"cell": {"a": 3.975, "c": 16.729}, "sites": [["Ca", "2a", 0, 0, 0], ["Ga", "4f", "1/3", "2/3", 0.1769], ["As", "4f", "1/3", "2/3", 0.6153]], "relaxed_in": "r²SCAN", "starting_structure": "a guess, made by putting other elements into another crystal's structure, and relaxing or resizing it with learned potentials"}, "ground_state": {"method": "r²SCAN", "program": "our DFT code", "energy_above_hull_meV_per_atom": 0, "magnetic_order": "none"}, "notes_on_the_results": {"notes": ["Aligned by the mean electrostatic potential, HSE06's valence-band top lies 0.09 eV below r²SCAN's, and its conduction-band bottom 0.14 eV above r²SCAN's, whose gap is 0.25 eV with the supercell's settings. Unless it is said below, a deep level stays put while those edges move, so its depth changes by that edge's shift.", "The level (0/−1) is shallow: no deeper state of its hole was found by a search that began in PBEsol, and a hydrogen-like model with a calculated band mass of 0.15 free-electron masses binds it by under 0.01 eV.", "At a charge of −1, it has 3 Ga at 2.43 Å and 3 Ca at 2.94 Å, where As had 3 Ga at 2.52 Å and 3 Ca at 3.00 Å.", "With the Fermi level at the valence-band top, the formation energy is 1.60 eV at a charge of +1. By these runs that charge is never stable, and in a larger cell the defect may not keep it.", "With the Fermi level less than 0.30 eV below the conduction-band bottom its energy is below zero, so it would form until it had pushed the Fermi level back.", "The remaining notes are on the crystal's structure and ground state.", "In r²SCAN, a gap as narrow as this crystal's is often half the real one, or less."]}, "run_times": {"this_property": ["Our DFT code, r²SCAN single point (10 atoms, 72 k-points): 11 s on 4 vCPUs (Intel Xeon).", "Our DFT code, HSE06 single point with band energies, 2 runs (10 atoms, 98 k-points): 47 s (bands at 1 k-point) and 58 s (bands at 3 k-points) on 16 vCPUs (AMD EPYC).", "Our DFT code, r²SCAN single point with band energies (10 atoms, 128 k-points, bands at 4 k-points): 11 s on 4 vCPUs (Intel Xeon).", "Our DFT code, r²SCAN DFPT permittivity and Born charges with their ground state (10 atoms, 72 k-points): 87 s on 16 vCPUs (AMD EPYC).", "Our DFT code, r²SCAN DFPT Γ-point phonons with their ground state (10 atoms, 72 k-points): 12 min on 16 vCPUs (Intel Xeon).", "pydefect, finite-size charge corrections, 8 runs: 2 to 3 s each on 4 vCPUs (Intel Xeon), summing to 17 s.", "Its runs, timed or not, include those on the perfect crystal, and any on an element, but not those behind its hull of competing phases."]}}